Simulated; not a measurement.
{"series": "Core levels after a step on several surfaces: first GaEt₃ binds at X–H and loses Et as C₂H₆; and in this step O₃ enters a C–H bond of the grafted group's Et", "what_changes": "the surface", "about": "These values are gathered from the members' own records, and the series may have further members that aren't given here. A pair of members is compared in the methods that have both. The methods disagree on it if two put it in opposite orders, each by more than any stated margin, and it's otherwise too close to tell if one is within that margin. Signs are counted likewise. A percentage is null where the mean size is within the margin. Agreement between methods doesn't show that they're right.", "quantities": [{"quantity": "Ga 2p3/2 binding energy from the clean face's vacuum level, in eV", "methods_and_checks": ["Plane-wave PAW DFT in VASP 6.6.1, as the difference of total energies with and without a core hole, corrected on a surface for the hole's periodic images. Each functional takes the same structure, which r²SCAN+rVV10 in our DFT code relaxed, mostly from a learned potential's proposal. Each element's binding energies are tied to one measured line, so the functionals' agreement on their size shows little, and it's their changes between members that test them. The runs have a frozen core, and on our test molecules r²SCAN's 2p shifts of Al, Si, P and S were on average 6 to 7% larger than all-electron PySCF's, by up to 0.6 eV, and some metals' were off by as large a share or more. A small shift whose initial- and final-state parts nearly cancel can be off by a larger one. A member with unlike atoms of an element gives the sort that its note names. Unless the quantity names an element, that atom can be of another element from one member to the next, as the one that binds comes first. Outside metals each face has its own zero, its vacuum level, so a change of binding energy between faces includes that of their potentials, and spectra wouldn't show it as it stands. Members can differ in their site and coverage, and their own records have the known errors."], "members": [{"member": "hydroxylated β-Ga₂O₃(010), with 5.8 terminal OH and 5.8 bridging OH per nm²", "note": "2p3/2 of Ga in C4H10GaO3, bonded to 2 C, and to 2 O of the surface; its sort is unchecked against measurements", "r²SCAN": 1122.04, "HSE06": 1122.12, "PBEsol": 1121.85}, {"member": "α-cristobalite SiO₂(101) with 4.9 single silanols per nm²", "note": "2p3/2 of Ga in C4H10GaO3, bonded to 2 C, and to O of the surface; its sort is unchecked against measurements", "r²SCAN": 1122.9, "HSE06": 1122.95, "PBEsol": 1122.71}], "agreement": {"margin": 0.1, "all methods": {"on_each_member's_sign": {"agree": 2, "disagree": 0}, "on_each_pair's_order": {"agree": 1, "disagree": 0}}, "HSE06 against r²SCAN": {"on_each_member's_sign": {"agree": 2, "disagree": 0}, "on_each_pair's_order": {"agree": 1, "disagree": 0}, "mean_difference": 0.065, "mean_absolute_difference_as_percent_of_the_mean_size": 0.0, "mean_absolute_difference_in_changes_between_members_as_percent_of_their_mean_size": 3.5}, "PBEsol against r²SCAN": {"on_each_member's_sign": {"agree": 2, "disagree": 0}, "on_each_pair's_order": {"agree": 1, "disagree": 0}, "mean_difference": -0.19, "mean_absolute_difference_as_percent_of_the_mean_size": 0.0, "mean_absolute_difference_in_changes_between_members_as_percent_of_their_mean_size": 0.0}}}, {"quantity": "O 1s binding energy from the clean face's vacuum level, in eV", "methods_and_checks": ["Plane-wave PAW DFT in VASP 6.6.1, as the difference of total energies with and without a core hole, corrected on a surface for the hole's periodic images. Each functional takes the same structure, which r²SCAN+rVV10 in our DFT code relaxed, mostly from a learned potential's proposal. Each element's binding energies are tied to one measured line, so the functionals' agreement on their size shows little, and it's their changes between members that test them. The runs have a frozen core, and on our test molecules r²SCAN's 2p shifts of Al, Si, P and S were on average 6 to 7% larger than all-electron PySCF's, by up to 0.6 eV, and some metals' were off by as large a share or more. A small shift whose initial- and final-state parts nearly cancel can be off by a larger one. A member with unlike atoms of an element gives the sort that its note names. Unless the quantity names an element, that atom can be of another element from one member to the next, as the one that binds comes first. Outside metals each face has its own zero, its vacuum level, so a change of binding energy between faces includes that of their potentials, and spectra wouldn't show it as it stands. Members can differ in their site and coverage, and their own records have the known errors."], "members": [{"member": "hydroxylated β-Ga₂O₃(010), with 5.8 terminal OH and 5.8 bridging OH per nm²", "note": "1s of O in C4H10GaO3, bonded to C and O; its own record has a doubt; its sort is unchecked against measurements. Its energy was slow to settle, probably as electrons drifted into a level that the hole pulls down, so every functional's value may include some or all of that transfer.", "r²SCAN": 538.56, "HSE06": 538.76, "PBEsol": 538.54}, {"member": "α-cristobalite SiO₂(101) with 4.9 single silanols per nm²", "note": "1s of O in C4H10GaO3, bonded to H and O; its own record has a doubt; its sort is unchecked against measurements. Its energy was slow to settle, probably as electrons drifted into a level that the hole pulls down, so every functional's value may include some or all of that transfer.", "HSE06": 538.83, "PBEsol": 538.57}]}, {"quantity": "C 1s binding energy from the clean face's vacuum level, in eV", "methods_and_checks": ["Plane-wave PAW DFT in VASP 6.6.1, as the difference of total energies with and without a core hole, corrected on a surface for the hole's periodic images. Each functional takes the same structure, which r²SCAN+rVV10 in our DFT code relaxed, mostly from a learned potential's proposal. Each element's binding energies are tied to one measured line, so the functionals' agreement on their size shows little, and it's their changes between members that test them. The runs have a frozen core, and on our test molecules r²SCAN's 2p shifts of Al, Si, P and S were on average 6 to 7% larger than all-electron PySCF's, by up to 0.6 eV, and some metals' were off by as large a share or more. A small shift whose initial- and final-state parts nearly cancel can be off by a larger one. A member with unlike atoms of an element gives the sort that its note names. Unless the quantity names an element, that atom can be of another element from one member to the next, as the one that binds comes first. Outside metals each face has its own zero, its vacuum level, so a change of binding energy between faces includes that of their potentials, and spectra wouldn't show it as it stands. Members can differ in their site and coverage, and their own records have the known errors."], "members": [{"member": "hydroxylated β-Ga₂O₃(010), with 5.8 terminal OH and 5.8 bridging OH per nm²", "note": "1s of C in C4H10GaO3, bonded to 2 H, C and Ga; the mean of 1 at 288.54 and 1 at 289.10 in r²SCAN; its sort is unchecked against measurements", "r²SCAN": 288.82, "HSE06": 288.88, "PBEsol": 288.88}, {"member": "α-cristobalite SiO₂(101) with 4.9 single silanols per nm²", "note": "1s of C in C4H10GaO3, bonded to 2 H, C and Ga; its sort is unchecked against measurements", "r²SCAN": 289.39, "HSE06": 289.44, "PBEsol": 289.47}], "agreement": {"margin": 0.1, "all methods": {"on_each_member's_sign": {"agree": 2, "disagree": 0}, "on_each_pair's_order": {"agree": 1, "disagree": 0}}, "HSE06 against r²SCAN": {"on_each_member's_sign": {"agree": 2, "disagree": 0}, "on_each_pair's_order": {"agree": 1, "disagree": 0}, "mean_difference": 0.055, "mean_absolute_difference_as_percent_of_the_mean_size": 0.0, "mean_absolute_difference_in_changes_between_members_as_percent_of_their_mean_size": 1.8}, "PBEsol against r²SCAN": {"on_each_member's_sign": {"agree": 2, "disagree": 0}, "on_each_pair's_order": {"agree": 1, "disagree": 0}, "mean_difference": 0.07, "mean_absolute_difference_as_percent_of_the_mean_size": 0.0, "mean_absolute_difference_in_changes_between_members_as_percent_of_their_mean_size": 3.5}}}, {"quantity": "shift from the substrate's own line, of a surface atom that the species has changed, in eV", "methods_and_checks": ["Plane-wave PAW DFT in VASP 6.6.1, as the difference of total energies with and without a core hole, corrected on a surface for the hole's periodic images. Each functional takes the same structure, which r²SCAN+rVV10 in our DFT code relaxed, mostly from a learned potential's proposal. Each element's binding energies are tied to one measured line, so the functionals' agreement on their size shows little, and it's their changes between members that test them. The runs have a frozen core, and on our test molecules r²SCAN's 2p shifts of Al, Si, P and S were on average 6 to 7% larger than all-electron PySCF's, by up to 0.6 eV, and some metals' were off by as large a share or more. A small shift whose initial- and final-state parts nearly cancel can be off by a larger one. A member with unlike atoms of an element gives the sort that its note names. Unless the quantity names an element, that atom can be of another element from one member to the next, as the one that binds comes first. Outside metals each face has its own zero, its vacuum level, so a change of binding energy between faces includes that of their potentials, and spectra wouldn't show it as it stands. Members can differ in their site and coverage, and their own records have the known errors."], "members": [{"member": "hydroxylated β-Ga₂O₃(010), with 5.8 terminal OH and 5.8 bridging OH per nm²", "note": "1s of surface O bonded to 2 Ga, and to Ga of the species; its sort is unchecked against measurements", "r²SCAN": 0.11, "HSE06": 0.12, "PBEsol": 0.13}, {"member": "α-cristobalite SiO₂(101) with 4.9 single silanols per nm²", "note": "1s of surface O bonded to Si, and to Ga of the species; its sort is unchecked against measurements", "r²SCAN": -1.4, "HSE06": -1.4, "PBEsol": -1.32}], "agreement": {"margin": 0.1, "all methods": {"on_each_member's_sign": {"agree": 2, "disagree": 0}, "on_each_pair's_order": {"agree": 1, "disagree": 0}}, "HSE06 against r²SCAN": {"on_each_member's_sign": {"agree": 2, "disagree": 0}, "on_each_pair's_order": {"agree": 1, "disagree": 0}, "mean_difference": 0.005, "mean_absolute_difference_as_percent_of_the_mean_size": 0.7, "mean_absolute_difference_in_changes_between_members_as_percent_of_their_mean_size": 0.7}, "PBEsol against r²SCAN": {"on_each_member's_sign": {"agree": 2, "disagree": 0}, "on_each_pair's_order": {"agree": 1, "disagree": 0}, "mean_difference": 0.05, "mean_absolute_difference_as_percent_of_the_mean_size": 6.6, "mean_absolute_difference_in_changes_between_members_as_percent_of_their_mean_size": 4.0}}}]}